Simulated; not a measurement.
{"formula": "RuP4", "space_group": "P-1", "property": "each d shell's own U and V, and the gap and moments with them", "method": {"name": "linear response for U and V in r²SCAN, starting from the crystal as relaxed in r²SCAN", "program": "dft", "settings": {"element": "Ru"}, "run_in": "r²SCAN+U+V", "as_run": ["The DFT code calculated U and V by linear response in r²SCAN, without spin and with no atom moved, and repeated that until they were self-consistent."], "by_quantity": ["band gap: r²SCAN with its own U and V"], "in_general": "U, the repulsion within a d shell, and V, that with the ligands' p shells, come from their occupations' response to shifted levels, self-consistently in r²SCAN, on the ground state's structure and magnetic order. A U belongs to its functional and orbitals, here the 2+ ions'. Gaps missed measured ones by 0.4 eV on average in chlorides, bromides and chalcogenides, and 1 in oxides. MnF₂'s is over 3 eV too narrow. The DFT code calculates the states, their responses and each U and V. Our own scripts take means, gaps and orbitals' shares from its outputs, and the middle of any V that it gives only as a range.", "caveats": ["U and V are calculated, but the orbitals on which they act were chosen here partly for giving gaps nearer to some measured ones, perhaps including this crystal's."]}, "notes": ["The DFT code calculated U and V by linear response in r²SCAN, without spin and with no atom moved, and repeated that until they were self-consistent."], "structure": {"cell": {"a": 4.732, "b": 7.17, "c": 7.548, "alpha": 111.1, "beta": 90.37, "gamma": 100.52}, "sites": [["Ru", "1a", 0, 0, 0], ["Ru", "2i", 0.0587, 0.6265, 0.3291], ["P", "2i", 0.1787, 0.1616, 0.7849], ["P", "2i", 0.2059, 0.7042, 0.8759], ["P", "2i", 0.273, 0.4272, 0.4508], ["P", "2i", 0.3409, 0.914, 0.5625], ["P", "2i", 0.3912, 0.1691, 0.2316], ["P", "2i", 0.4016, 0.6317, 0.0993]], "relaxed_in": "r²SCAN", "starting_structure": "a measured one from the Crystallography Open Database"}, "values": {"mean_U_by_linear_response_in_r²SCAN_in_eV": 5.6, "mean_V_to_the_ligands_by_linear_response_in_r²SCAN_in_eV": 0.52, "band_gap_by_r²SCAN+U+V_in_eV": 1.67, "band_gap_by_r²SCAN+U_with_its_own_U_and_no_V_in_eV": 1.64, "largest_moment_of_an_atom_by_r²SCAN+U+V_in_μB": 0}, "notes_on_the_results": {"notes": ["U: Ru1 5.61 and Ru2 5.59 eV. V: Ru–P 0.52 eV at 2.32 Å and 0.48 to 0.51 eV at 2.42 Å, with 0.49 to 0.57 eV at lengths between.", "Raising the d levels of one Ru atom drives electrons out of its shell at 0.417 per eV with the potential held, and at 0.133 once the other electrons have responded, on average over the Ru atoms. U is roughly the difference of those two rates' reciprocals.", "Occupations of the natural d orbitals, out of 1: Ru1, 7.18 electrons, 0.89 × 2, 0.86, 0.49, 0.45 of each spin; Ru2, 7.19 electrons, 0.89 × 2, 0.86, 0.49, 0.46 of each spin.", "Band gap: U and V give 1.67 eV, the same U alone gives 1.64 eV, and plain r²SCAN gives 1.31 eV.", "Within 0.3 eV of the k-mesh's band edges, the valence band is 85% P p and 5% Ru d, and the conduction band 52% P p, 20% Ru d and 27% other orbitals. Here d is counted on the 2+ ions' orbitals, and the other orbitals are all the rest, such as s bands and the other cations' empty shells."]}, "run_times": {"this_calculation": ["r²SCAN+U+V self-consistent Hubbard parameters by DFPT with ground states and bands (15 atoms, 8 k-points, 8-point q-mesh): 7.0 min on 16 vCPUs (AMD EPYC)."]}}